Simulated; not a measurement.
{"formula": "La3Pt2Al4", "space_group": "C2/m", "property": "optical response and colour of a metal", "method": {"name": "r²SCAN", "program": "dft", "known_error": "In our tests on 21 metals, its reflectance near 633 nm missed the measured one by 4 percentage points in the median, but by 19 to 28 in copper, TiN and AuAl₂, and in an earlier test by 38 in VN."}, "notes": ["The spectrum is that of independent particles, without local fields or spin–orbit coupling. The free electrons' damping isn't calculated, but taken as 0.1 eV. The transitions between bands are smeared by 0.1 eV, and their lifetimes, which would smooth peaks and dips, are left out.", "A reflectance is a flat surface's at normal incidence, and the colour is that of its mirror reflection in daylight. They and ε are means over polarisations. The film is free-standing and has that mean ε, and the sunlight is AM1.5G. The sphere is far smaller than the wavelength, and a value for a range is a mean over photon energy.", "r²SCAN misplaces the f levels of La, so the transitions from or to them are unreliable.", "The lowest plasmon is taken as the first energy at which ε₁ rises through zero with an ε₂ under 2, or under 5 if that zero is sharp. The strongest peak of energy loss can lie far higher. Over 8 eV ε₁ often grazes zero, so the plasmon can be many eV wide, and another zero could have counted. Its energy hasn't been tested against measurement."], "structure": {"cell": {"a": 11.499, "b": 4.339, "c": 9.168, "beta": 111.02}, "sites": [["La", "2a", 0, 0, 0], ["La", "4i", 0.4018, 0, 0.3161], ["Pt", "4i", 0.3359, 0, 0.7], ["Al", "4i", 0.1578, 0, 0.4337], ["Al", "4i", 0.2703, 0, 0.9318]], "relaxed_in": "r²SCAN", "starting_structure": "a calculated one from the Alexandria database"}, "values": {"unscreened_plasma_energy_of_free_electrons_eV": 2.8, "least_unscreened_plasma_energy_over_polarisations_eV": 1.99, "polarisation_of_plasmon_and_onset": "in the direction in which the crystal conducts best", "lowest_plasmon_eV": 12.57, "interband_onset_eV": null, "reflectance_percent": {"450 nm": 50, "550 nm": 55, "633 nm": 55, "650 nm": 56}, "permittivity_at_633_nm": {"ε1": -3.5, "ε2": 16}, "interband_ε2": {"0.5 eV": 79, "0.75 eV": 51, "1 eV": 35, "1.25 eV": 28, "1.5 eV": 24, "2 eV": 16, "3 eV": 9.1, "5 eV": 7.4}, "plasmonic_quality_−ε1/ε2_at_633_nm": 0.22, "colour_CIELAB": {"L*": 79, "a*": -1, "b*": 4, "C*": 4}, "sunlight_absorbed_by_an_opaque_piece_percent": 41, "daylight_through_a_10_nm_film_percent": 29, "width_of_hyperbolic_range_eV": 0.0, "absorption_of_a_small_sphere_in_water_um2_per_um3": {"400 to 700 nm": 22, "700 to 1350 nm": 5.5}, "mean_interband_ε2_from_800_to_2500_nm": 40}, "ground_state": {"method": "r²SCAN", "program": "dft", "energy_above_hull_meV_per_atom": 60, "magnetic_order": "none"}, "notes_on_the_results": {"notes": ["The free electrons' plasma energy is 2.80 eV (3.6 along b, 2.5 at 11° from a and 2.0 at 32° from c). The plasmon is given for light polarised in the direction in which the crystal conducts best. That polarisation's ε₁ first rises through zero at 3.52 eV, but with an ε₂ of 6.3 that is too damped to count as a plasmon. The lowest zero that is sharp, or has little loss, is the plasmon at 12.57 eV.", "For light polarised in the direction in which the crystal conducts best, the ε₂ of the transitions between bands is already over 1 at 0.3 eV, the lowest energy that is looked at, so no onset is given. A clear window, in which it stays under 1 just above the plasmon, is looked for only where the plasmon lies under 5 eV.", "At 633 nm, depending on the polarisation, the reflectance runs from 50 to 58%, a contrast of 8 points.", "The absorption of a small sphere of it in water has no strong, clear peak between 0.5 and 5 eV, but rises to 63 μm² per μm³ by 5 eV. The sphere's plasmon needs ε₁ near −3.5 and a small ε₂.", "From 3.33 eV to 4.16 eV, ε₁ is negative for one polarisation and positive for another, and that is the widest of several such stretches. But to count as hyperbolic it has to be larger in size than ε₂ in both, and no such range is 0.05 eV wide. Within that stretch it comes nearest at 3.54 eV, where ε is −1.5 + 7.5i nearly perpendicular to the ab plane and 1.5 + 7.9i at 7° from a."]}, "run_times": {"this_property": ["r²SCAN single point with independent-particle optics (9 atoms, 288 k-points, 144-point k-mesh for the optics, 148 bands, k·p interpolation between the k-points): 1.8 min on 4 vCPUs (AMD EPYC)."]}}